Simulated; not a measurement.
{"formula": "LiCdP", "space_group": "F-43m", "property": "an insulator's gap by self-consistent GW, with excitons in the screening", "method": {"name": "QSGW with the vertex, starting from the crystal as relaxed in r²SCAN", "program": "VASP 6.6.1; our DFT code", "as_run": ["QSGW with the vertex, by VASP on top of our DFT code's G₀W₀, on the structure that r²SCAN relaxed in our DFT code, without spin–orbit coupling or phonons. Starting from HSE06, the levels and orbitals are iterated in both G and the screening, first plainly and then with the attraction between electrons and holes in the screening."], "by_quantity": ["band gap, least direct gap: QSGW with the vertex"], "in_general": "Quasiparticle self-consistent GW, with a vertex that adds the attraction between electrons and holes to its screening, and so removes most of plain QSGW's excess. A like method missed measured gaps by 0.3 eV on average over 101 crystals (Großmann and colleagues, 2025). Spin–orbit coupling and phonons, which both narrow gaps, are left out. Our DFT code calculates the first step and VASP the further cycles. Our own scripts extrapolate the first step in plane waves and k-points, add the cycles' change, corrected for their coarse mesh, and interpolate onto denser bands.", "caveats": ["The vertex's step is from 64 k-points, with 9 filled bands and 17 empty ones. The numerical error is about ±0.11 eV, its largest part from the vertex's bands and cycles."]}, "notes": ["QSGW with the vertex, by VASP on top of our DFT code's G₀W₀, on the structure that r²SCAN relaxed in our DFT code, without spin–orbit coupling or phonons. Starting from HSE06, the levels and orbitals are iterated in both G and the screening, first plainly and then with the attraction between electrons and holes in the screening.", "The attraction between electrons and holes makes the electrons screen more strongly, and that is what narrows the gap."], "structure": {"cell": {"a": 6.092}, "sites": [["Li", "4a", 0, 0, 0], ["Cd", "4b", 0.5, 0.5, 0.5], ["P", "4c", 0.25, 0.25, 0.25]], "relaxed_in": "r²SCAN", "starting_structure": "a calculated one from the Open Quantum Materials Database"}, "values": {"band_gap_by_QSGW_with_the_vertex_in_eV": 1.49, "least_direct_gap_by_QSGW_with_the_vertex_in_eV": 1.49}, "notes_on_the_results": {"notes": ["Band gap by QSGW with the vertex: 1.49 eV, direct, at Γ.", "Between the two edge states HSE06 gives a gap of 1.41 eV, one step of GW from it gives 1.58, QSGW gives 1.65 and QSGW with the vertex gives 1.49."], "on_the_method": {"uncertainty_of_the_calculation": {"band gap": "0.11 eV"}}}, "run_times": {"this_calculation": ["Our DFT code, G₀W₀@HSE06 quasiparticle energies with their ground state, 2 runs (3 atoms, 142 bands, 100 eV screening cutoff): 13 s (5×5×5 k-mesh) and 30 s (7×7×7 k-mesh) on 4 vCPUs (AMD EPYC).", "Our DFT code, G₀W₀@r²SCAN quasiparticle energies with their ground state, 4 runs (3 atoms, 2×2×2 k-mesh): from 4 s (142 bands, 100 eV screening cutoff) to 30 s (1,900 bands, 600 eV screening cutoff) on 4 vCPUs (Intel Xeon), summing to 52 s.", "Our DFT code, r²SCAN single point with band energies (3 atoms, 6×6×6 k-mesh, bands at 28 k-points): 4 s on 4 vCPUs (Intel Xeon)."]}}